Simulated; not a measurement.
{"fragment": "CH2CNH", "formula": "C2H3N", "face": "η₂-CuAl(001)", "about": "Part of a network of reactions for the thermal atomic layer deposition of CuAl on itself. The slab was cut from the crystal at rev-vdW-DF2's lattice (a = 12.064, b = 4.085, c = 6.914 Å), and is 11.3 Å thick, with its lowest 70% of atoms held and Al and Cu outermost. That cell is monoclinic, with β = 124.9°. In rev-vdW-DF2 it had the lowest surface energy of 43 endings of 6 low-index faces that aren't polar, each in its smallest cell, at chemical potentials midway between those of the film's equilibria with its two neighbouring solids. In rev-vdW-DF2's tests of this slab with Cl, CO and an adatom, a finer k-mesh than the energies' moved an energy of adsorption by up to 0.02 eV (1.6%), a wider cell (where the site was the same) by 0.01 eV (1.1%), and more held layers by 0.05 eV (3.6%), where the percentages are of those energies' mean size. The film is taken to be this form of the crystal, though it may grow in another, or be amorphous.", "method": "Plane-wave PAW DFT. rev-vdW-DF2 made the structures and vibrations, from starts that learned potentials proposed, and r²SCAN+rVV10, optB88-vdW and RPBE are single points on those structures. optB88-vdW is close kin to rev-vdW-DF2, so their agreement shows little, and RPBE has no dispersion, so it binds large fragments too weakly. A star marks what is adsorbed. Each fragment is alone in its cell on a clean face, where a film that grows is crowded and rough. Energies are electronic, with no zero-point energy unless they say so. The slab is Al60Cu55, with its lowest 80 atoms held, in a cell of 1.23 nm² by 27.5 Å, with a dipole correction. Its k-mesh is 2×2 shifted for structures and 3×3 shifted for energies, which are extrapolated from a Gaussian smearing of 0.2 eV. Each energy had a search for lower electronic states. rev-vdW-DF2's also tested for a magnet, and the other methods have spin only where it found one. Free molecules and solids were relaxed in rev-vdW-DF2 too, in cells and meshes of their own, and each method has one cutoff for them and the slab. Atoms count as bonded within 1.22 times the sum of their covalent radii plus 0.1 Å, and hollows of different stacking aren't told apart. Wavenumbers are with the slab held still, so by the reduced mass the stretch of a bond to one of its atoms is too low, by up to about half where that atom is much the lighter.", "search": "The learned potential PET-MAD relaxed 112 starts, which were made by docking it at random sites. It then tried 64 changes to the lowest. Another learned potential relaxed 144 more starts. DFT relaxed 4 of the proposed structures.", "known_errors": ["Against 9 binding energies of H, O and small molecules on Ru, Rh and Ir, derived from measurements, the mean absolute error was 0.33 eV (29% of the mean size) in rev-vdW-DF2, 0.49 (43%) in r²SCAN+rVV10, 0.33 (29%) in optB88-vdW and 0.29 (25%) in RPBE. In rev-vdW-DF2, all of them were too strong. RPBE's error is mostly that of NH₃ and two alkanes, which it binds too weakly or not at all. In rev-vdW-DF2, 7 differences between them of over 0.2 eV (0.61 on average) were 25% off, and 100% had the right sign. So rev-vdW-DF2 missed our pass mark (0.2 eV and 25%, with differences under 50% off and 85% right in sign). Trends between faces are barely tested. No measured case had a halogen, a precursor or a large ligand, or was on Mo or a compound.", "A random 75 early fragments were searched again, about three times as hard and from another seed. In rev-vdW-DF2 that found a state over 0.1 eV lower (3% of a mean formation energy) in 6 of them, by at most 0.8 eV. The larger ones among them had had about 50 to 65 starts on PET-MAD, where later ones have 112."], "adsorption_energy_eV": {"reaction": "CH2CNH(g) → CH2CNH*", "rev-vdW-DF2": -2.81, "r²SCAN+rVV10": -2.91, "optB88-vdW": -2.93, "RPBE": -2.01, "range": "0.92 eV, 35% of their mean size (0.12 eV without RPBE)", "signs": "agree"}, "formation_energy_eV": {"reaction": "2 CH4(g) + NH3(g) → CH2CNH* + 4 H2(g)", "rev-vdW-DF2": 1.49, "r²SCAN+rVV10": 1.87, "optB88-vdW": 1.31, "RPBE": 2.41, "range": "1.10 eV, 62% of their mean size (0.56 eV without RPBE)", "signs": "agree"}, "desorption": {"about": "Whole, by detailed balance with an ideal gas, assuming that every collision sticks with no barrier, on 15 sites a nm². It may react sooner. The adsorbate's atoms vibrate harmonically on a rigid slab, with imaginary modes and those under 50 cm⁻¹ raised to that, which understates the entropy of what is loosely bound.", "°C": [200, 300, 400], "rev-vdW-DF2_zero_point_change_on_adsorbing_eV": 0.1, "free_energy_of_adsorption_at_10_Pa_eV": {"rev-vdW-DF2": [-1.37, -1.08, -0.79], "r²SCAN+rVV10": [-1.46, -1.17, -0.89], "optB88-vdW": [-1.48, -1.19, -0.9], "RPBE": [-0.57, -0.28, 0.01]}, "log10_rate_constant_per_s": {"rev-vdW-DF2": [-10.5, -5.4, -1.9], "r²SCAN+rVV10": [-11.5, -6.3, -2.6], "optB88-vdW": [-11.6, -6.4, -2.7], "RPBE": [-1.9, 1.6, 4.1], "range": [9.7, 8.0, 6.8], "range_without_RPBE": [1.1, 1.0, 0.8]}}, "in_rev-vdW-DF2": {"bonded": "C to 1 Al (×2); N to 1 Al", "bonds_to_the_slab_Å": {"C1–Al(s)": [2.17], "C4–Al(s)": [2.06], "N5–Al(s)": [1.94]}, "own_bonds_Å": {"C1–H2": 1.1, "C1–H3": 1.1, "C1–C4": 1.43, "C4–N5": 1.35, "N5–H6": 1.03}, "bader_charge_e": -1.59, "bader_charges_e": {"C1": -0.5, "H2": 0.01, "H3": 0.02, "C4": -0.06, "N5": -1.38, "H6": 0.33}, "work_function_eV": {"clean": 4.09, "with_it": 4.01}, "largest_move_of_a_slab_atom_Å": 0.42, "wavenumbers_cm-1": "164 220 276 319 371 454 601 715 784 869 1000 1107 1315 1330 1415 2935 3030 3255", "poses_and_their_eV_above_it_on_the_structures_mesh": [["C to 1 Al (×2); N to 1 Al", 0.0], ["C to 1 Cu; C to 1 Al; N to 1 Al", 0.48], ["C to 1 Al; C to 1 Al and 1 Cu; N to 1 Al", 0.52], ["C to 1 Cu; C to 1 Al and 1 Cu; N to 2 Al", 0.58]], "structure_Å": "C1 0.00 0.00 2.11; H2 -0.40 -0.66 2.91; H3 -0.26 1.06 2.25; C4 1.31 -0.28 1.62; N5 1.90 -1.47 1.82; H6 1.41 -2.05 2.53; Al(s) -1.03 -0.50 0.27; Al(s) 2.09 0.93 0.14; Al(s) 2.36 -2.47 0.22"}, "run_times": ["a search for a fragment's poses with the learned potential PET-MAD (121 atoms): 727 s on 16 vCPUs (Intel Xeon).", "relaxations with a learned potential, and not DFT (121 atoms): 20 s on one shared H100.", "rev-vdW-DF2 relaxation of a slab, 5 runs (115 to 121 atoms): 81 to 125 s each on 16 vCPUs (AMD EPYC, Intel Xeon).", "rev-vdW-DF2 single point on a slab, with a search for lower electronic states, 3 runs (115 to 121 atoms): 61 to 696 s each on 16 vCPUs (AMD EPYC, Intel Xeon).", "r²SCAN+rVV10 single point on a slab, with a search for lower electronic states, 2 runs (115 to 121 atoms): 171 to 307 s each on 16 vCPUs (AMD EPYC).", "optB88-vdW single point on a slab, with a search for lower electronic states, 2 runs (115 to 121 atoms): 103 to 266 s each on 16 vCPUs (Intel Xeon).", "RPBE single point on a slab, with a search for lower electronic states, 2 runs (115 to 121 atoms): 43 to 124 s each on 16 vCPUs (AMD EPYC, Intel Xeon).", "rev-vdW-DF2 force constants of an adsorbate by finite differences in the DFT code (121 atoms): 2,207 s on 16 vCPUs (Intel Xeon)."]}